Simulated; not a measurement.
{"formula": "V2Ni8Ge", "space_group": "C2/m", "property": "orbital make-up of the electronic states", "method": {"name": "r²SCAN, with Löwdin's projections of the states", "program": "our DFT code", "known_error": "In our tests on 61 crystals, our DFT code and VASP agreed within 0.05 eV on a centre and 1 point on a share nine times in ten, but another choice of orbitals often changes a share by 10 to 60% of itself, and typically moves a centre by 0.1 eV, or by 0.3 for an early metal's d and 0.7 for a metal's p."}, "notes": ["Our DFT code projects the states on free atoms' orbitals, made orthogonal by Löwdin's method, and our own script averages over energy, so counts and shares are approximate.", "A shell's centre is the mean energy of the middle 80% of its filled states, over all its element's atoms, and its marks are the means around their 10% and 90% points. Its count includes its share of the bonds, so a formally empty shell has one too.", "Energies are from the Fermi level, and states are counted down to −12 eV, or −17 for V 3d, Ge 4s and Ge 4p. A shell may have gaps between its marks, so its centre is a mean and needn't be a level. Weight in a distant band can pull a mark far out, and the centre too.", "Densities of states are of both spins, and are converged to about 5%, except beside narrow peaks and in dips. Those at the Fermi level are averaged over about 0.1 eV, so beside a steep edge they take in its tail.", "The rest of the states lies in shells that aren't named, such as most elements' outer s, or in no orbital, as between the atoms. Most metals' empty p shells aren't projected on, so their neighbours' counts and shares take in part of that weight."], "structure": {"cell": {"a": 12.686, "b": 3.547, "c": 5.651, "beta": 106.32}, "sites": [["V", "4i", 0.2798, 0, 0.3459], ["Ni", "4i", 0.0935, 0, 0.455], ["Ni", "4i", 0.1808, 0, 0.9104], ["Ni", "4i", 0.3559, 0, 0.8077], ["Ni", "4i", 0.4571, 0, 0.2721], ["Ge", "2a", 0, 0, 0]], "relaxed_in": "r²SCAN", "starting_structure": "a calculated one from the Alexandria database"}, "values": {"filled_shells": {"V 3d": {"electrons_per_atom": 3.9, "centre_eV": -2.6, "lower_mark_eV": -4.6, "upper_mark_eV": -0.4}, "Ni 3d": {"electrons_per_atom": 8.8, "centre_eV": -2.26, "lower_mark_eV": -4.1, "upper_mark_eV": -0.8}, "Ge 4s": {"electrons_per_atom": 1.5, "centre_eV": -9.93, "lower_mark_eV": -11.5, "upper_mark_eV": -4.1}, "Ge 4p": {"electrons_per_atom": 3.2, "centre_eV": -4.83, "lower_mark_eV": -7.2, "upper_mark_eV": -1.6}}, "states_at_the_fermi_level_per_eV_per_atom": 0.79, "mean_states_per_eV_per_atom_in_ranges_from_the_fermi_level": {"−1.5 to 0 eV": 1.49, "−0.3 to 0 eV": 0.85, "0 to 0.3 eV": 1.02, "0 to 1.5 eV": 0.85}, "shares_at_the_fermi_level_percent": {"Ni 3d": 59, "V 3d": 28, "Ge 4p": 3, "Ge 4s": 1, "the rest": 9}, "states_at_the_fermi_level_per_eV_per_atom_of_its_element": {"V 3d": 1.23, "Ni 3d": 0.64, "Ge 4s": 0.062, "Ge 4p": 0.24}}, "ground_state": {"method": "r²SCAN", "program": "our DFT code", "energy_above_hull_meV_per_atom": 74, "magnetic_order": "none"}, "notes_on_the_results": {"notes": ["Within 1.5 eV of the Fermi level the density of states, per eV and atom and averaged over about 0.1 eV, is highest (2.42) at −1.40 eV. Within 1.5 eV of the Fermi level it is lowest (0.51) at +0.70 eV."]}, "run_times": {"this_property": ["Our DFT code, r²SCAN single point with density of states (11 atoms, 700 k-points, 4,332-point k-mesh for the density of states): 2.5 min on 16 vCPUs (Intel Xeon)."]}}